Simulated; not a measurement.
{"formula": "CaAcZnGa", "space_group": "F-43m", "property": "Bader charges", "method": {"name": "r²SCAN, with Bader's analysis of the density", "program": "our DFT code", "known_error": "In our tests on over 100 crystals, our DFT code's and VASP's mean charges of an element differed by 0.01 e in the median, and by about 0.3 e at most, in perchlorates, where our DFT code's match a calculation with all the electrons."}, "notes": ["A Bader charge is not an oxidation state: in a salt it's usually smaller, and in an alloy it also counts how the atoms share the space.", "Our own script averages the atoms' charges, and gives any maximum of the density on a bond between two like atoms of a non-metal or metalloid to those atoms.", "Electrons between the atoms, as in an electride, count as an atom's unless the density has a maximum there.", "The values leave out spin–orbit coupling."], "values": {"mean_charges_e": {"Ca": 1.32, "Ac": 1.34, "Zn": -1.06, "Ga": -1.6}, "mean_basin_volumes_Å3": {"Ca": 15.6, "Ac": 29.2, "Zn": 30.1, "Ga": 35.5}}, "structure": {"cell": {"a": 7.616}, "sites": [["Ca", "4a", 0, 0, 0], ["Ac", "4b", 0.5, 0.5, 0.5], ["Zn", "4c", 0.25, 0.25, 0.25], ["Ga", "4d", 0.75, 0.75, 0.75]], "relaxed_in": "r²SCAN", "starting_structure": "a calculated one from the Open Quantum Materials Database"}, "ground_state": {"method": "r²SCAN", "program": "our DFT code", "energy_above_hull_meV_per_atom": 14, "magnetic_order": "none"}, "run_times": {"this_property": ["Our DFT code, r²SCAN single point with Bader charges (4 atoms, 2,000 k-points): 8 s on 4 vCPUs (AMD EPYC)."]}}